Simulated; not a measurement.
{"formula": "BaMg5As4", "space_group": "P-3m1", "property": "point defect", "of": {"defect": "Cr on Mg's site", "site": ["Mg", "2d", "1/3", "2/3", 0.2051]}, "method": {"name": "r²SCAN supercell at one k-point, searched from several starting structures in PBEsol, corrected for its size, and set against HSE06's band edges", "program": "VASP 6.6.1, with our DFT code for the band edges and the permittivity, and pydefect 0.10.1 for the correction", "known_error": "Twenty-nine levels of Ti to Cu, nearly all in tetrahedral semiconductors, were 0.2 eV from measured ones on average, but both in gaps of over 3.5 eV were 0.8 too high; formation energies were 0.5 eV off for Schottky and Frenkel pairs, nearly all in halides, and a like calculation of neutral oxygen vacancies was 0.8 eV off."}, "notes": ["The remaining notes are on the crystal's structure and ground state.", "The gap in r²SCAN is typically 20 to 30% too narrow, by our tests."], "caution": "Some of these results are doubtful; see the notes after them.", "values": {"host_band_gap_eV": 1.38, "stable_charges": [2, 1, 0, -1], "transition_levels": [{"charges": "+2/+1", "above_valence_band_eV": 0.19, "below_conduction_band_eV": 1.19}, {"charges": "+1/0", "above_valence_band_eV": 0.47, "below_conduction_band_eV": 0.92}, {"charges": "0/-1", "above_valence_band_eV": 0.85, "below_conduction_band_eV": 0.53}], "formation_energy_with_fermi_level_at_valence_band_top_eV": {"+2": 0.2, "+1": 0.4, "0": 0.86, "-1": 1.71}, "formation_energy_with_fermi_level_in_mid_gap_eV": 0.86, "growth_for_these_energies": {"favours_the_defect": "most", "chemical_potentials_from_elements_at_0_K_eV": {"Cr": 0.0, "Mg": -0.78}, "in_equilibrium_with": ["the phases into which the crystal would decompose, in its place", "elemental Cr", "solid Mg₃As₂ from the Materials Project", "solid CrAs from the Materials Project"]}, "unpaired_electrons": {"+2": 2, "+1": 3, "0": 4, "-1": 5}, "capture_of_a_carrier": {"charge_before": -1, "captures": "hole", "zero_phonon_line_eV": 0.85, "relaxation_energy_eV": 0.28, "mean_phonon_energy_meV": 23, "huang_rhys_factor": 12.0, "classical_barrier_to_nonradiative_capture_eV": 0.29, "emission_peak_if_radiative_eV": 0.57, "emission_width_at_300_K_eV": 0.29}}, "structure": {"cell": {"a": 4.373, "c": 14.499}, "sites": [["Ba", "1a", 0, 0, 0], ["Mg", "1b", 0, 0, 0.5], ["Mg", "2d", "1/3", "2/3", 0.2051], ["Mg", "2d", "1/3", "2/3", 0.6627], ["As", "2d", "1/3", "2/3", 0.3931], ["As", "2d", "1/3", "2/3", 0.8507]], "relaxed_in": "r²SCAN", "starting_structure": "a calculated one, made by putting other elements into a structure from the Materials Project or the Crystallography Open Database and relaxing it with the learned potential PET-OMat"}, "ground_state": {"method": "r²SCAN", "program": "our DFT code", "energy_above_hull_meV_per_atom": 27, "magnetic_order": "none"}, "notes_on_the_results": {"notes": ["Charges from +4 to −2 were calculated, in a supercell of 70 atoms whose images lie 11.6 Å apart. There, at one mean-value k-point, away from Γ, VASP relaxed 40 defect structures with PBEsol, and then, with r²SCAN, the best at each charge that the defect held. A relaxation stops, often at its first step in the second functional, once it is predicted to gain under 4 meV more in the first or 8 meV in the second, and that gain is counted. One that runs out of steps may have up to 50 meV left. The size correction (after Kumagai and Oba) uses a static permittivity of 19.5 to 19.7 by axis. Of three sites it is on the one that is lowest at a charge of +4, by 0.15 and 1.73 eV in PBEsol. Its other charges were started only there, and on another site its levels may differ.", "Aligned by the mean electrostatic potential, HSE06's valence-band top lies 0.22 eV below r²SCAN's, and its conduction-band bottom 0.05 eV above r²SCAN's, whose gap is 1.12 eV with the supercell's settings. Unless it is said below, a deep level stays put while those edges move, so its depth changes by that edge's shift.", "At a charge of +2, with two unpaired electrons and 82% of the atoms' spin on one Cr, it has 4 As at 2.47 Å and 3 Mg at 3.23 to 3.25 Å, where Mg had 4 As at 2.65 to 2.73 Å and 3 Mg at 3.17 Å. At a charge of +1, with three unpaired electrons and 88% of the atoms' spin on one Cr, it has 4 As at 2.54 to 2.58 Å and 3 Mg at 3.15 to 3.23 Å, where Mg had 4 As at 2.65 to 2.73 Å and 3 Mg at 3.17 Å. At a charge of 0, with four unpaired electrons and 93% of the atoms' spin on one Cr, it has 4 As at 2.60 to 2.73 Å and 3 Mg at 3.16 Å, where Mg had 4 As at 2.65 to 2.73 Å and 3 Mg at 3.17 Å. At a charge of −1, with five unpaired electrons and 94% of the atoms' spin on one Cr, it has 4 As at 2.67 to 2.79 Å and 3 Mg at 3.09 Å, where Mg had 4 As at 2.65 to 2.73 Å and 3 Mg at 3.17 Å.", "These energies put the crystal 27 meV per atom above its competing phases of other formulas, which is within the functional's error, so it is taken as level with them, which narrows the chemical potentials' range or fixes them.", "At a charge of −1 the defect can capture a hole from the valence-band top, which frees 0.85 eV. The atoms then move, by 2.0 amu^½ Å in mass-weighted distance, and give 0.28 eV to phonons, so the emission peaks at 0.57 eV. Of that relaxation, 0.11 eV is the correction for the cell's size, mostly for the ions' polarisation beyond it. The motion and its forces are only those within the cell. By the forces that set off that motion, the phonons' mean energy is 23 meV, and so the Huang–Rhys factor is 12. That makes the band 0.19 eV wide at half its height in the cold, and 0.29 eV at 300 K. The two states' parabolas cross 0.29 eV up, which is the classical barrier to capture without light. Any error in HSE06's gap passes into these energies. Stiff modes rule the phonons' mean energy, so the Huang–Rhys factor is a lower bound. This isn't the light of a transition within Cr's own d or f shells, which wasn't calculated. In our tests in GaN, this method's emission peaks were 0.15 to 0.9 eV too low.", "Where Cr has a partly filled d or f shell, its levels are less sure, since r²SCAN misplaces such a shell. That near the valence-band top, and at so high a charge, (+2/+1) may not lie in the gap at all, given the error of the correction for the cell's size.", "With the Fermi level at the valence-band top, the formation energy is 1.66 eV at a charge of +4 and 5.98 eV at −2. By these runs those charges are never stable, and in a larger cell the defect may not keep them.", "The level (+2/+1) lies inside r²SCAN's own valence band, and would leave the gap if it moved with that edge to HSE06's. Only the nearest neighbours are listed, so longer bonds may be left out."]}, "run_times": {"this_property": ["Our DFT code, r²SCAN single point (10 atoms, 54 k-points): 6 s on 4 vCPUs (AMD EPYC).", "Our DFT code, HSE06 single point with band energies (10 atoms, 72 k-points, bands at 1 k-point): 47 s on 16 vCPUs (AMD EPYC).", "Our DFT code, r²SCAN single point with band energies (10 atoms, 98 k-points, bands at 4 k-points): 7 s on 4 vCPUs (AMD EPYC).", "Our DFT code, r²SCAN DFPT Γ-point phonons, permittivity and Born charges with their ground state (10 atoms, 72 k-points, 300-point k-mesh for the density and further k-points of its own for the field's response): 47 s on 16 vCPUs (AMD EPYC).", "pydefect, finite-size charge corrections, 41 runs: 2 to 3 s each on 4 vCPUs, summing to 85 s.", "Its runs, timed or not, include those on the perfect crystal, and any on an element, but not those behind its hull of competing phases."]}}